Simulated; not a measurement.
{"title": "The residual resistivity of NiSi (MnP type) with O between the sites, 3.1 for each 100 of all its sites", "composition, at.%": {"Ni": 48.5, "Si": 48.5, "O": 3.0}, "the perfect crystal": "NiSi (MnP type), Pnma (62)", "series": ["The residual resistivity of NiSi (MnP type) with O between the sites", "The residual resistivity of NiSi (MnP type) with defects, about 3 for each 100 of all the crystal's sites", "The residual resistivity of conductors with O between the sites, about 3 for each 100 of all the crystal's sites"], "method": "The Kubo–Greenwood formula, summed by our own script on the levels and velocities of plane-wave PAW DFT in VASP 6.6.1, in r²SCAN, PBEsol and LDA, all on structures that PBEsol relaxed at 520 eV on 2×2×2 k-points. Each method has one self-consistent run on each cell, on 8 other inequivalent k-points, at 400 eV, with a Gaussian smearing of 0.1 eV and the PBE PAW datasets O, Si and Ni. These cells have no spin, since PBEsol, begun with parallel moments, had kept none over 0.15 μB by the end of its relaxation, though its iterations can lose weak ones. A periodic cell conducts perfectly by itself, so each one's conductivity, as a mean over directions, was summed with an added scattering rate η of 0.1 to 0.5 eV (a Lorentzian's half width), and fitted to 1/(ρ + aη) + cη. The result is the cells' mean ρ, and the extrapolation is our own. The atoms are at rest, so it leaves out phonons, as well as grain boundaries, surfaces, spin–orbit coupling and localisation beyond the cell.", "structures found by": "Three supercells of different shapes each had 96 Ni and 96 Si sites. In each, 6 O atoms were put at random, but at least 2.45 Å apart, on images of one place. That place is the lowest that the learned potential PET-MAD found for a lone one, by relaxing it from 8 holes and points between neighbours. Each cell was shaken and relaxed on PET-MAD, and PBEsol then relaxed its atoms and its cell. The disorder is frozen in, and wasn't annealed. We didn't calculate whether the crystal would hold so much, or would hold it in this form, so a real film may instead have other defects, clusters or a second phase.", "our tests": "We compared about 680 of our results with about 3 defects for each 100 sites, in PBEsol, with the dilute limit by another method and program, which they needn't match exactly. In hosts with ample carriers, about 530 defects with no spin gave a median of 0.99 times that limit, with four fifths between 0.78 and 1.22 times, and all between 0.3 and 2.5. Another 70 weak scatterers, whose limit is under 5 µΩ·cm, gave 0.8 to 2.3 times, and 34 that were run with spin 0.2 to 1.9. In semimetals and other hosts with few carriers, 46 gave 0.1 to 3.3 times. That leaves out the cases that we call unresolved and ten whose guests lay in another place, and no larger amount was compared. The functionals share these errors, so their spread is no bound on them.", "lab check": "This method narrowly passed its lab check on crystals. r²SCAN (or PBEsol, for three with moments) was off by a factor of 1.32 on average, where our limit for passing is 1.35, against the measured residual resistivities of 21 crystals with 2 to 26% of vacancies or solutes. It gave 0.6 to 1.3 times the measured value, but 3.5 times for one nitride whose perfect crystal is unstable. It put in the right order all ten pairs that differ only in amount, and whose measured values differ by over 20%. None had interstitials or exchanged atoms, and none was of NiAl, TiN, Ru, Mo, Rh or Ir.", "doubts": ["Some of these results are doubtful; see the notes after them."], "results": {"r²SCAN": {"the same from each cell alone, µΩ·cm": [44.3, 52.5, 62.1], "the same from η of 0.2 to 0.6 eV, µΩ·cm": 59.6, "the same for the perfect crystal, which should give zero, µΩ·cm": 0.9, "states at the Fermi level, per eV and atom": 0.26, "the perfect crystal's states there": 0.26}, "PBEsol": {"the same from each cell alone, µΩ·cm": [44.7, 52.5, 62.6], "the same from η of 0.2 to 0.6 eV, µΩ·cm": 59.9, "the same for the perfect crystal, which should give zero, µΩ·cm": 0.9, "states at the Fermi level, per eV and atom": 0.28, "the perfect crystal's states there": 0.27}, "LDA": {"the same from each cell alone, µΩ·cm": [43.9, 52.0, 62.0], "the same from η of 0.2 to 0.6 eV, µΩ·cm": 59.3, "the same for the perfect crystal, which should give zero, µΩ·cm": 0.9, "states at the Fermi level, per eV and atom": 0.28, "the perfect crystal's states there": 0.27}}, "the methods' range, as % of their mean": 1, "the resistivity over the number of defects for each 100 of all the sites, µΩ·cm": {"r²SCAN": 17, "PBEsol": 17, "LDA": 17}, "each element's rough share of the states at the Fermi level within the atoms' spheres, in r²SCAN, %": {"Ni": 81, "Si": 18, "O": 1}, "the relaxed cells, in PBEsol": {"density, g/cm³": 6.01, "the perfect crystal's density, g/cm³": 6.09, "swelling over the perfect crystal with as many sites, % by volume (unsure by 0.5 points or more)": 2.5, "a guest's mean number of host atoms within 1.25 times its distance from the second nearest": {"Si": 2.0, "Ni": 3.0}, "the largest principal strain of any cell against the perfect crystal, at equal volumes, % (unsure by up to 2 points)": 4.4, "rms move of the atoms from their sites, Å": 0.15, "shortest and typical distance from an atom of the first element to the nearest of the second, Å": {"O–O": [2.71, 4.02], "O–Ni": [1.92, 2.02], "O–Si": [1.66, 1.7], "Ni–Ni": [2.43, 2.59], "Ni–Si": [2.15, 2.27], "Si–Si": [2.47, 2.65]}}, "the first cell": {"vectors, Å": [[0.009, 6.935, -11.003], [-10.128, -6.955, -5.503], [-10.139, 6.956, 5.52]], "atoms, Å": [["O", -7.42, 2.51, -6.22], ["O", -9.94, 2.64, -1.97], ["O", -12.43, 2.56, -6.27], ["O", -7.82, 7.89, -10.23], ["O", -18.0, 7.77, -10.22], ["O", -2.77, 7.79, -10.21], ["Si", -14.23, 0.8, -4.96], ["Si", -13.53, 2.61, -2.16], ["Si", -11.05, 2.67, -0.54], ["Si", -11.73, 0.76, -3.25], ["Si", -14.31, 0.88, 0.5], ["Si", -13.57, 9.54, -7.77], ["Si", -11.04, 9.55, -6.0], ["Si", -11.79, 7.84, -8.74], ["Si", -14.31, 4.33, -10.44], ["Si", -13.63, 6.19, -7.78], ["Si", -10.99, 6.16, -6.02], ["Si", -11.77, 4.34, -8.75], ["Si", -14.24, 4.4, -4.95], ["Si", -13.54, 6.09, -2.26], ["Si", -11.08, 6.22, -0.39], ["Si", -11.71, 4.47, -3.29], ["Si", -14.26, 4.35, 0.5], ["Si", -3.44, -0.89, -2.21], ["Si", -11.07, 12.93, -6.0], ["Si", -11.8, 4.37, 2.26], ["Si", -14.31, 7.82, -5.01], ["Si", -3.44, 2.57, -7.76], ["Si", -11.05, 9.54, -0.45], ["Si", -11.77, 7.83, -3.2], ["Si", -9.23, -2.61, -5.08], ["Si", -8.48, -0.99, -2.26], ["Si", -5.9, 5.94, -11.5], ["Si", -6.64, -2.57, -3.16], ["Si", -9.23, 0.83, -10.52], ["Si", -8.49, 2.56, -7.72], ["Si", -5.71, 2.56, -6.05], ["Si", -6.69, 0.76, -8.8], ["Si", -9.2, 0.71, -4.99], ["Si", -8.23, 2.61, -2.09], ["Si", -5.98, 2.73, -0.51], ["Si", -6.68, 0.8, -3.31], ["Si", -9.53, 0.84, 0.6], ["Si", -8.51, 9.65, -7.76], ["Si", -5.95, 9.56, -6.0], ["Si", -6.7, 7.84, -8.79], ["Si", -9.25, 4.27, -10.44], ["Si", -8.52, 6.14, -7.78], ["Si", -5.95, 6.14, -6.05], ["Si", -6.67, 4.26, -8.7], ["Si", -9.25, 4.46, -4.95], ["Si", -8.47, 6.18, -2.27], ["Si", -5.95, 6.12, -0.46], ["Si", -6.73, 4.44, -3.27], ["Si", -9.26, 4.5, 0.52], ["Si", -8.51, 6.11, 3.3], ["Si", -16.11, 6.04, -11.49], ["Si", -6.68, 4.49, 2.37], ["Si", -9.2, 7.86, -5.07], ["Si", -8.48, 9.54, -2.24], ["Si", -16.01, 2.59, -5.97], ["Si", -6.66, 7.84, -3.22], ["Si", -9.2, 7.85, 0.52], ["Si", -18.63, 2.63, -2.28], ["Si", -16.07, 2.68, -0.52], ["Si", -16.77, 0.89, -3.27], ["Si", -9.25, 11.25, -4.98], ["Si", -18.66, 5.99, -7.69], ["Si", -16.07, 6.07, -6.03], ["Si", -16.75, 4.21, -8.66], ["Si", -4.19, 0.83, -4.98], ["Si", -3.49, 2.63, -2.29], ["Si", -11.06, -4.24, -6.02], ["Si", -1.62, 0.91, -3.28], ["Si", -4.48, 0.89, 0.56], ["Si", -13.58, 2.65, -13.23], ["Si", -11.04, 2.55, -11.47], ["Si", -11.77, 0.87, -14.28], ["Si", -4.18, 4.25, -10.47], ["Si", -3.44, 6.02, -7.72], ["Si", -11.01, -0.91, -11.59], ["Si", -1.61, 4.18, -8.68], ["Si", -4.19, 4.36, -4.99], ["Si", -13.59, -0.96, -7.89], ["Si", -11.02, -0.96, -5.98], ["Si", -11.78, -2.63, -8.82], ["Si", -14.34, -2.55, -5.04], ["Si", -13.57, -0.87, -2.19], ["Si", -11.08, 5.94, -11.4], ["Si", -11.76, -2.52, -3.1], ["Si", -14.26, 0.87, -10.55], ["Si", -13.55, 2.58, -7.71], ["Si", -10.72, 2.54, -6.15], ["Si", -11.73, 0.76, -8.8], ["Si", -9.57, -6.09, -4.94], ["Si", -8.52, 2.63, -13.25], ["Si", -6.0, 2.56, -11.46], ["Si", -16.86, 7.82, -8.77], ["Si", -9.2, -2.68, -10.54], ["Si", -8.5, -1.03, -7.91], ["Si", -5.92, -0.95, -5.99], ["Si", -16.77, 4.33, -3.29], ["Ni", -15.11, 0.87, -1.68], ["Ni", -12.73, 2.62, -4.23], ["Ni", -10.26, 2.55, -4.03], ["Ni", -12.58, 0.87, -1.01], ["Ni", -15.18, 7.85, -7.21], ["Ni", -12.73, 2.62, 1.02], ["Ni", -10.22, 2.71, 1.66], ["Ni", -12.62, 7.85, -6.53], ["Ni", -15.07, 4.31, -7.18], ["Ni", -12.76, 6.09, -9.94], ["Ni", -10.23, 6.03, -9.23], ["Ni", -12.62, 4.66, -6.6], ["Ni", -15.08, 4.36, -1.75], ["Ni", -12.7, 6.16, -4.47], ["Ni", -10.17, 6.2, -3.8], ["Ni", -12.58, 4.38, -1.03], ["Ni", -4.97, 4.25, -12.69], ["Ni", -12.75, 6.11, 1.09], ["Ni", -10.2, 6.16, 1.79], ["Ni", -12.62, 11.24, -6.53], ["Ni", -5.0, 0.78, -7.23], ["Ni", -12.72, 9.5, -4.46], ["Ni", -10.16, 9.51, -3.78], ["Ni", -12.65, 7.84, -0.99], ["Ni", -10.07, 4.29, -12.65], ["Ni", -7.62, -0.95, -4.47], ["Ni", -5.09, -0.91, -3.76], ["Ni", -7.54, 4.27, -11.98], ["Ni", -10.02, 0.72, -7.26], ["Ni", -7.66, 2.54, -9.9], ["Ni", -5.14, 2.54, -9.25], ["Ni", -7.57, 0.47, -6.67], ["Ni", -10.07, 0.52, -1.6], ["Ni", -7.78, 2.65, -4.22], ["Ni", -5.21, 2.6, -3.81], ["Ni", -7.44, 0.7, -1.19], ["Ni", -10.05, 7.88, -7.29], ["Ni", -7.64, 3.01, 1.11], ["Ni", -5.18, 2.69, 1.72], ["Ni", -7.53, 7.88, -6.62], ["Ni", -10.04, 4.38, -7.21], ["Ni", -7.61, 5.8, -9.9], ["Ni", -5.15, 6.03, -9.27], ["Ni", -7.57, 4.61, -6.57], ["Ni", -10.11, 4.73, -1.63], ["Ni", -7.63, 6.18, -4.49], ["Ni", -5.14, 6.12, -3.84], ["Ni", -7.54, 4.47, -1.03], ["Ni", -10.09, 11.28, -7.22], ["Ni", -7.64, 6.15, 1.07], ["Ni", -15.24, -0.86, -3.74], ["Ni", -7.55, 11.31, -6.48], ["Ni", -10.08, 7.85, -1.69], ["Ni", -7.63, 9.53, -4.47], ["Ni", -15.2, 2.56, -9.28], ["Ni", -7.5, 7.86, -1.0], ["Ni", -10.07, 7.85, 3.86], ["Ni", -17.73, 2.6, -4.47], ["Ni", -15.18, 2.59, -3.78], ["Ni", -17.61, 0.93, -1.19], ["Ni", -10.07, 11.22, -1.69], ["Ni", -17.75, 5.75, -9.81], ["Ni", -15.29, 6.11, -9.28], ["Ni", -17.63, 4.28, -6.5], ["Ni", -4.99, 0.88, -1.67], ["Ni", -2.64, 2.6, -4.49], ["Ni", -10.18, -4.36, -9.29], ["Ni", -2.43, 0.91, -1.2], ["Ni", -4.99, 7.84, -7.27], ["Ni", -12.71, -3.99, -4.38], ["Ni", -10.24, -4.28, -3.78], ["Ni", -12.6, 0.85, -12.11], ["Ni", -5.0, 4.35, -7.21], ["Ni", -2.57, 5.73, -9.86], ["Ni", -10.24, -0.95, -14.76], ["Ni", -2.5, 4.28, -6.52], ["Ni", -5.04, 4.4, -1.76], ["Ni", -12.71, -0.9, -10.08], ["Ni", -10.19, -0.95, -9.39], ["Ni", -12.64, -2.61, -6.6], ["Ni", -15.12, 4.34, -12.67], ["Ni", -12.72, -0.93, -4.44], ["Ni", -10.17, -0.96, -3.77], ["Ni", -12.63, 4.31, -11.94], ["Ni", -15.09, 0.86, -7.19], ["Ni", -12.7, 2.56, -9.89], ["Ni", -10.2, 2.54, -9.24], ["Ni", -12.62, 0.51, -6.64], ["Ni", -10.07, 0.86, -12.75], ["Ni", -7.6, -4.06, -4.4], ["Ni", -15.27, 2.6, 1.7], ["Ni", -7.57, 0.84, -12.1], ["Ni", -10.09, -2.62, -7.3], ["Ni", -7.64, -0.93, -10.07], ["Ni", -15.24, 6.08, -3.8], ["Ni", -7.51, -2.64, -6.6]]}, "notes_on_the_results": {"doubts": ["A cell changed its shape by 4%, which a film's surroundings might not allow."]}, "run_times": ["relaxations with the learned potential PET-MAD, and not DFT, 5 runs (57 to 198 atoms): 35 to 1,745 s each on 4 vCPUs (AMD EPYC).", "PBEsol test for moments, in VASP, 4 runs (192 to 198 atoms): 892 to 2,653 s each on 32 vCPUs (AMD EPYC).", "PBEsol relaxation, in VASP, 9 runs (192 to 198 atoms): 958 to 7,682 s each on 32 vCPUs (AMD EPYC, Intel Xeon).", "r²SCAN single point with optical matrix elements, in VASP, 6 runs (192 to 198 atoms): 1,373 to 2,408 s each on 32 vCPUs (AMD EPYC, Intel Xeon).", "PBEsol single point with optical matrix elements, in VASP, 6 runs (192 to 198 atoms): 1,057 to 2,461 s each on 32 vCPUs (AMD EPYC, Intel Xeon).", "LDA single point with optical matrix elements, in VASP, 6 runs (192 to 198 atoms): 983 to 2,026 s each on 32 vCPUs (AMD EPYC, Intel Xeon)."]}